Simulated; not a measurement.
{"step": "hfac* → CF2C(O)CHC(CF3)O* + F*", "abbreviations": {"hfac": "hexafluoroacetylacetonate, C5HO2F6"}, "face": "θ-CuAl₂(101)", "about": "Part of a network of reactions for the thermal atomic layer deposition of CuAl2 on itself. The slab was cut from the crystal at rev-vdW-DF2's lattice (a = 6.044, c = 4.870 Å), and is 6.3 Å thick, with its lowest 42% of atoms held and Al and Cu outermost. In rev-vdW-DF2 its surface energy is 20% above that of the lowest face that was tried, (001), at chemical potentials midway between those of the film's equilibria with its two neighbouring solids. In rev-vdW-DF2's tests of this slab with Cl, CO and an adatom, a finer k-mesh than the energies' moved an energy of adsorption by up to 0.03 eV (2.5%), a wider cell (where the site was the same) by 0.01 eV (1.1%), and more held layers by 0.11 eV (10.4%), where the percentages are of those energies' mean size. By rev-vdW-DF2's static energies this ending would take up more Al even at the film's Al-poor limit, so a lone fragment here binds to a face that would probably be partly covered. The film is taken to be this form of the crystal, though it may grow in another, or be amorphous.", "method": "Plane-wave PAW DFT in our DFT code. rev-vdW-DF2 made the structures and vibrations, from starts that learned potentials proposed, and r²SCAN+rVV10, optB88-vdW and RPBE are single points on those structures. optB88-vdW is close kin to rev-vdW-DF2, so their agreement shows little, and RPBE has no dispersion, so it binds large fragments too weakly. A star marks what is adsorbed. Each fragment is alone in its cell on a clean face, where a film that grows is crowded and rough. Energies are electronic, with no zero-point energy unless they say so. The slab is Al64Cu32, with its lowest 40 atoms held, in a cell of 1.88 nm² by 25 Å, with a dipole correction. Its k-mesh is 2×2 shifted for structures and 2×2 shifted for energies, which are extrapolated from a Gaussian smearing of 0.2 eV. Each energy had a search for lower electronic states. rev-vdW-DF2's also tested for a magnet, and the other methods have spin only where it found one. Wavenumbers are with the slab held still, so by the reduced mass the stretch of a bond to one of its atoms is too low, by up to about half where that atom is much the lighter. Reactants and products are each at their lowest found, and apart, from runs that aren't among those timed here. Atoms count as bonded within 1.22 times the sum of their covalent radii plus 0.1 Å, and hollows of different stacking aren't told apart.", "search": "The learned potential PET-MAD began 18 scans and 40 guesses with the bonds half made, and refined the lowest, which it also tried at 24 other places. Another learned potential climbed from 32 copies of the lowest tops. DFT tried 4 of the lowest paths, and a lower one may exist. Moves between sites and conformers are taken to be faster than the step. One calculator jumped between all these structures, which is the likely cause of any warning on its trajectory's energy.", "known_errors": ["Against 15 barriers of small molecules on Ru, Rh, Ir and NiAl, derived from measurements (three are those of functionals that match molecular beams, one of them RPBE), the mean absolute error was 0.41 eV (46% of the mean size) in rev-vdW-DF2, 0.50 (55%) in r²SCAN+rVV10, 0.35 (39%) in optB88-vdW and 0.16 (18%) in RPBE. On average rev-vdW-DF2 put the 7 from the gas 0.56 eV (77%) too low, the 5 splittings on the surface 0.29 eV (31%) too low and the 3 recombinations 0.28 eV (22%) too high. In rev-vdW-DF2, 29 differences between them of over 0.2 eV (0.87 on average) were 58% off, and 86% had the right sign. So rev-vdW-DF2 missed our pass mark (0.2 eV and 25%, with differences under 50% off and 85% right in sign). RPBE met it. Trends between faces are barely tested. No measured case had a halogen, a precursor or a large ligand, or was on Mo or a silicide.", "A random 162 steps were searched again on PET-MAD alone, about three times as hard and from another seed. In rev-vdW-DF2 its top was over 0.1 eV lower (about 14% of a typical barrier) in 24, and that much higher in 11. Only 10 of the lower ones were converged saddles that lead to the products, and those were at most 0.5 eV lower.", "As a test of the program alone, VASP made r²SCAN+rVV10 single points on the same structures for 1099 steps of smaller fragments without spin. Its barriers differed from our DFT code's by a mean 0.004 eV (0.6% of their mean size), and by at most 0.03."], "outcome": "The top is a saddle that was converged on DFT's forces, with a negative curvature along its mode. DFT relaxations from its two sides gave the structures before and after it. Those could stop at 0.05 eV/Å, so either may be a shelf and no true minimum.", "top_above_the_reactants_eV": {"rev-vdW-DF2": 0.25, "r²SCAN+rVV10": 0.29, "optB88-vdW": 0.21, "RPBE": 0.27, "range": "0.08 eV, 31% of their mean size (0.08 eV without RPBE)"}, "reaction_energy_eV": {"rev-vdW-DF2": -1.23, "r²SCAN+rVV10": -1.19, "optB88-vdW": -1.32, "RPBE": -1.88, "range": "0.69 eV, 49% of their mean size (0.13 eV without RPBE)", "signs": "agree"}, "rates": {"about": "By transition-state theory, at kT/h over the highest in free energy of the top and the two sides, with no tunnelling, diffusion or count of equivalent paths. Where two fragments meet, a constant is per site, and is to be multiplied by both coverages. The adsorbate's atoms vibrate harmonically on a rigid slab, with imaginary modes and those under 50 cm⁻¹ raised to that, which understates the entropy of what is loosely bound.", "°C": [200, 300, 400], "forward": {"rev-vdW-DF2_zero_point_change_to_the_top_eV": -0.05, "rev-vdW-DF2_prefactor_over_the_top_at_300_°C_per_s": "7.5e+12", "log10_rate_constant_per_s": {"rev-vdW-DF2": [10.7, 11.1, 11.4], "r²SCAN+rVV10": [10.3, 10.8, 11.2], "optB88-vdW": [11.2, 11.5, 11.8], "RPBE": [10.5, 11.0, 11.3], "range": [0.9, 0.7, 0.6], "range_without_RPBE": [0.9, 0.7, 0.6]}}, "backward": {"rev-vdW-DF2_zero_point_change_to_the_top_eV": -0.04, "rev-vdW-DF2_prefactor_over_the_top_at_300_°C_per_s": "1.8e+11", "log10_rate_constant_per_s": {"rev-vdW-DF2": [-4.1, -1.4, 0.4], "r²SCAN+rVV10": [-4.0, -1.4, 0.5], "optB88-vdW": [-4.6, -1.8, 0.1], "RPBE": [-11.2, -7.3, -4.6], "range": [7.2, 5.9, 5.1], "range_without_RPBE": [0.6, 0.4, 0.4]}}}, "in_rev-vdW-DF2": {"apart": {"hfac*": "O to 1 Al; C to 1 Cu; C to 1 Al; O to 2 Al; F to 1 Al", "F*": "F to 1 Al", "CF2C(O)CHC(CF3)O*": "O to 2 Al; O to 1 Al"}, "along_the_path": {"before": {"eV_against_the_top_on_the_structures_mesh": -0.25, "parting_C7–F8_Å": 1.41, "bonded": "O to 1 Al; C to 1 Cu; C to 1 Al; O to 2 Al; F to 1 Al"}, "top": {"eV_against_the_top_on_the_structures_mesh": 0.0, "parting_C7–F8_Å": 1.96, "bonded": "O to 1 Al; C to 1 Cu; C to 1 Al; O to 2 Al; F to 1 Al"}, "after": {"eV_against_the_top_on_the_structures_mesh": -1.13, "parting_C7–F8_Å": 3.48, "bonded": "O to 1 Al; C to 1 Cu (×2); O to 2 Al; F to 2 Al"}}, "at_the_top": {"bonds_to_the_slab_Å": {"O1–Al(s)": [1.86], "C3–Cu(s)": [2.12], "C5–Al(s)": [2.13], "O6–Al(s)": [1.91, 1.94], "F8–Al(s)": [1.78]}, "own_bonds_Å": {"O1–C2": 1.31, "C2–C3": 1.41, "C3–C5": 1.51, "C5–O6": 1.46, "C5–C7": 1.45, "C7–F9": 1.31, "C7–F10": 1.3, "C2–C11": 1.52, "C11–F12": 1.35, "C11–F13": 1.36, "C11–F14": 1.35}, "bader_charge_e": -2.85, "bader_charges_e": {"O1": -1.3, "C2": 0.65, "C3": -0.14, "C5": 0.04, "O6": -1.42, "C7": 1.41, "F8": -0.79, "F9": -0.62, "F10": -0.62, "C11": 1.75, "F12": -0.64, "F13": -0.61, "F14": -0.64}, "work_function_eV": {"clean": 4.58, "with_it": 4.6}, "d_band_centre_of_the_bonded_atoms_when_clean_eV": -3.3, "largest_move_of_a_slab_atom_Å": 0.81, "wavenumbers_cm-1": "178i 39 50 60 64 94 114 135 157 176 193 236 257 280 335 359 377 409 444 488 498 526 556 577 614 636 649 691 798 823 874 945 1014 1059 1074 1109 1198 1241 1315 1338 1413 3026", "structure_Å": "O1 0.00 0.00 1.49; C2 -0.71 -1.04 1.86; C3 -2.06 -1.21 1.49; H4 -2.65 -1.96 2.04; C5 -2.69 0.08 1.02; O6 -3.70 0.05 -0.03; C7 -3.31 0.59 2.22; F8 -4.24 2.16 1.52; F9 -4.42 0.09 2.72; F10 -2.58 1.12 3.16; C11 -0.05 -1.93 2.91; F12 1.20 -2.29 2.56; F13 0.03 -1.25 4.08; F14 -0.76 -3.06 3.14; Al(s) -0.93 0.93 0.17; Cu(s) -1.47 -2.24 -0.26; Al(s) -3.23 -0.91 -1.65; Al(s) -4.22 1.88 -0.24"}}, "notes": ["Whatever has over nine atoms other than H is in a wider cell than the rest. Each energy is taken against its own cell's clean slab."], "notes_on_the_results": {"doubts": ["hfac* moves an atom of the slab by 0.81 Å, so it doesn't simply lie on the face as that was cut.", "The top moves an atom of the slab by 0.81 Å, so it doesn't simply lie on the face as that was cut."]}, "run_times": ["a search for a fragment's poses with the learned potential PET-MAD (110 atoms): 1,137 s on 16 vCPUs (AMD EPYC).", "a search for a step's saddles with the learned potential PET-MAD (110 atoms): 1,771 s on 16 vCPUs (AMD EPYC).", "rev-vdW-DF2 search for a saddle and its ends in our DFT code, with the learned potential PET-MAD choosing the steps, 2 runs (110 atoms): 1,223 to 1,248 s each on 16 vCPUs (AMD EPYC, Intel Xeon).", "rev-vdW-DF2 relaxation of a slab in our DFT code (96 atoms): 142 s on 16 vCPUs (Intel Xeon).", "rev-vdW-DF2 single point on a slab in our DFT code, with a search for lower electronic states, 3 runs (96 to 110 atoms): 40 to 440 s each on 16 vCPUs (AMD EPYC, Intel Xeon).", "r²SCAN+rVV10 single point on a slab in our DFT code, with a search for lower electronic states, 2 runs (96 to 110 atoms): 136 to 178 s each on 16 vCPUs (AMD EPYC, Intel Xeon).", "optB88-vdW single point on a slab in our DFT code, with a search for lower electronic states, 2 runs (96 to 110 atoms): 31 to 69 s each on 16 vCPUs (AMD EPYC, Intel Xeon).", "RPBE single point on a slab in our DFT code, with a search for lower electronic states, 2 runs (96 to 110 atoms): 27 to 35 s each on 16 vCPUs (AMD EPYC).", "searches for saddles and their ends with a learned potential, and not DFT (110 atoms): 33 s on one shared H100.", "rev-vdW-DF2 force constants of an adsorbate by finite differences in our DFT code, 3 runs (110 atoms): 517 to 1,514 s each on 16 vCPUs (AMD EPYC, Intel Xeon)."]}